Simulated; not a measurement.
{"formula": "Rb2ScIO6", "space_group": "R-3m", "property": "effective masses", "method": {"name": "r²SCAN without spin–orbit coupling or phonons, as the bare bands' conductivity masses, averaged over each edge's carriers at 300 K", "program": "The DFT code and BoltzTraP2 26.3.1", "known_error": "We have no test on bands as narrow as its holes', whose masses depend strongly on the functional, and whose real carriers often hop as small polarons, while in our tests the electrons' masses of 12 semiconductors were 8% off HSE06's."}, "notes": ["A carrier's mass is the harmonic mean over directions.", "The distance to the next band is the least at one k-point, among the states within 0.1 eV of the edge.", "A density-of-states mass gives the effective density of states at 300 K, and can lie under the conductivity mass where a band isn't parabolic.", "The remaining notes are on the crystal's structure and ground state.", "The gap in r²SCAN is typically 20 to 30% too narrow, by our tests."], "structure": {"cell": {"a": 5.962, "c": 28.749}, "sites": [["Rb", "6c", 0, 0, 0.1312], ["Rb", "6c", 0, 0, 0.2761], ["Sc", "6c", 0, 0, 0.4019], ["I", "3a", 0, 0, 0], ["I", "3b", 0, 0, 0.5], ["O", "18h", 0.1419, 0.8581, 0.4589], ["O", "18h", 0.1514, 0.8486, 0.0371]], "relaxed_in": "r²SCAN", "starting_structure": "a calculated one from the Alexandria database"}, "values": {"electron_mass_mₑ": 2.5, "electron_masses_by_direction_mₑ": {"in the ab plane": 6.2, "along c": 1.1}, "electron_density_of_states_mass_mₑ": 2.5, "effective_density_of_conduction_states_at_300_K_per_cm3": 9.8e+19, "conduction_bottom_at": "Γ", "distance_to_the_next_conduction_band_eV": 1.29, "hole_mass_mₑ": 5.6, "hole_masses_by_direction_mₑ": {"in the ab plane": 3.9, "along c": 47}, "hole_density_of_states_mass_mₑ": 4.8, "effective_density_of_valence_states_at_300_K_per_cm3": 2.6e+20, "valence_top_at": "Γ", "distance_to_the_next_valence_band_eV": 0.42}, "ground_state": {"method": "r²SCAN", "program": "dft", "energy_above_hull_meV_per_atom": 15, "magnetic_order": "none"}, "run_times": {"this_property": ["r²SCAN single point with band energies (20 atoms, 32 k-points, bands at 28 k-points): 14 s on 4 vCPUs (Intel Xeon).", "r²SCAN single point with band energies, 4 runs (20 atoms, 32 k-points): from 9 s (bands at 67 k-points) to 39 s (bands at 320 k-points) on 16 vCPUs (Intel Xeon), summing to 97 s.", "BoltzTraP2, band interpolation and Boltzmann transport (20 atoms, 4 bands, 170 irreducible k-points): 3 s on 4 vCPUs (Intel Xeon).", "Together these used 27 vCPU-minutes."]}}